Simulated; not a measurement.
{"formula": "Ba2PdPoO6", "space_group": "Fm-3m", "property": "electric field gradients and quadrupole couplings", "method": {"name": "r²SCAN", "program": "dft", "known_error": "In our tests on 74 crystals, 83 quadrupole couplings of various elements lay typically 10% from the measured ones, and within 25% four times in five, though small ones can be far off."}, "notes": ["The gradients are for atoms at rest. Vzz is the tensor's principal value of largest size. A coupling is the size of eQVzz/h, for the isotope's tabulated quadrupole moment Q (Stone, IAEA, INDC(NDS)-0833, 2021).", "Spin–orbit coupling is left out, which can move the gradients at and beside Po. In our tests it moved some heavy elements' by next to nothing, and Bi's in Bi₂Se₃ by over half.", "The remaining notes are on the crystal's structure and ground state.", "Nearly all the compounds of Po from which the hull is built are copies of like elements' compounds, so a missing competing phase is likelier than usual.", "The ground state's two gaps alone don't show whether spin–orbit coupling has inverted the bands.", "Without spin–orbit coupling, the gap in r²SCAN of a compound of Pb, Bi or Po can be far wider than the real one, as it is in PbTe and Bi₂Te₃.", "With spin–orbit coupling a gap in r²SCAN is usually too narrow, unless the bands are inverted, so it needn't be nearer the real one than the gap without."], "structure": {"cell": {"a": 8.385}, "sites": [["Ba", "8c", 0.25, 0.25, 0.25], ["Pd", "4a", 0, 0, 0], ["Po", "4b", 0.5, 0.5, 0.5], ["O", "24e", 0.2429, 0, 0]], "relaxed_in": "r²SCAN", "starting_structure": "a guess, made by putting other elements into another crystal's structure, with its cell estimated from like compounds, by learned potentials and a fit to DFT's volumes"}, "values": {"sites": {"Ba": {"Vzz_1e21_V_per_m2": 0.0}, "Pd": {"Vzz_1e21_V_per_m2": 0.0}, "Po": {"Vzz_1e21_V_per_m2": 0.0}, "O": {"Vzz_1e21_V_per_m2": 14.6, "asymmetry": 0.0, "Vzz_axis": "along ⟨100⟩ (along its bonds to Pd and Po)", "isotope": "17O", "quadrupole_coupling_size_MHz": 9.04, "highest_NQR_line_MHz": 2.71}}}, "ground_state": {"method": "r²SCAN", "program": "dft", "energy_above_hull_meV_per_atom": 0, "magnetic_order": "none"}, "notes_on_the_results": {"notes": ["Among the atoms of O, Vzz lies along 3 different directions.", "By Löwdin's projections, O's p orbital along the axis of Vzz holds 1.42 electrons, and the two across it 1.79 each on average. These counts move charge from anions to cations, so they compare only between sites with like neighbours, and to about 0.03 electron. In our tests such counts followed large changes of a gradient, but not always those of about 10%."]}, "run_times": {"this_property": ["r²SCAN single point with electric field gradients (10 atoms, 7×7×7 k-mesh): 12 s on 4 vCPUs (Intel Xeon).", "r²SCAN single point (10 atoms, 7×7×7 k-mesh): 13 s on 4 vCPUs (Intel Xeon).", "Together these used 1.7 vCPU-minutes."]}}